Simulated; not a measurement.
{"step": "Cu(Me-amd)* → Cu* + Me-amd*", "abbreviations": {"Me-amd": "N,N'-dimethylacetamidinate, C4H9N2"}, "face": "θ-CuAl₂(101)", "about": "Part of a network of reactions for the thermal atomic layer deposition of CuAl2 on itself. The slab was cut from the crystal at rev-vdW-DF2's lattice (a = 6.044, c = 4.870 Å), and is 6.3 Å thick, with its lowest 42% of atoms held and Al and Cu outermost. In rev-vdW-DF2 its surface energy is 20% above that of the lowest face that was tried, (001), at chemical potentials midway between those of the film's equilibria with its two neighbouring solids. In rev-vdW-DF2's tests of this slab with Cl, CO and an adatom, a finer k-mesh than the energies' moved an energy of adsorption by up to 0.03 eV (2.5%), a wider cell (where the site was the same) by 0.01 eV (1.1%), and more held layers by 0.11 eV (10.4%), where the percentages are of those energies' mean size. By rev-vdW-DF2's static energies this ending would take up more Al even at the film's Al-poor limit, so a lone fragment here binds to a face that would probably be partly covered. The film is taken to be this form of the crystal, though it may grow in another, or be amorphous.", "method": "Plane-wave PAW DFT in our DFT code. rev-vdW-DF2 made the structures and vibrations, from starts that learned potentials proposed, and r²SCAN+rVV10, optB88-vdW and RPBE are single points on those structures. optB88-vdW is close kin to rev-vdW-DF2, so their agreement shows little, and RPBE has no dispersion, so it binds large fragments too weakly. A star marks what is adsorbed. Each fragment is alone in its cell on a clean face, where a film that grows is crowded and rough. Energies are electronic, with no zero-point energy unless they say so. The slab is Al48Cu24, with its lowest 30 atoms held, in a cell of 1.41 nm² by 25 Å, with a dipole correction. Its k-mesh is 2×2 shifted for structures and 3×3 shifted for energies, which are extrapolated from a Gaussian smearing of 0.2 eV. Each energy had a search for lower electronic states. rev-vdW-DF2's also tested for a magnet, and the other methods have spin only where it found one. Wavenumbers are with the slab held still, so by the reduced mass the stretch of a bond to one of its atoms is too low, by up to about half where that atom is much the lighter. Reactants and products are each at their lowest found, and apart, from runs that aren't among those timed here. For a metal complex that any cycle doses, a whole silane, H2, O2, O3 and N2O, that is only among the forms in which it lands from the gas. Free molecules and solids were relaxed in rev-vdW-DF2 too, in cells and meshes of their own, and each method has one cutoff for them and the slab. Atoms count as bonded within 1.22 times the sum of their covalent radii plus 0.1 Å, and hollows of different stacking aren't told apart.", "search": "The learned potential PET-MAD began 32 scans, and refined the lowest, which it also tried at 24 other places. Another learned potential climbed from 32 copies of the lowest tops. DFT tried 3 of the lowest paths, and a lower one may exist. Moves between sites and conformers are taken to be faster than the step. One calculator jumped between all these structures, which is the likely cause of any warning on its trajectory's energy.", "known_errors": ["Against 15 barriers of small molecules on Ru, Rh, Ir and NiAl, derived from measurements (three are those of functionals that match molecular beams, one of them RPBE), the mean absolute error was 0.41 eV (46% of the mean size) in rev-vdW-DF2, 0.50 (55%) in r²SCAN+rVV10, 0.35 (39%) in optB88-vdW and 0.16 (18%) in RPBE. On average rev-vdW-DF2 put the 7 from the gas 0.56 eV (77%) too low, the 5 splittings on the surface 0.29 eV (31%) too low and the 3 recombinations 0.28 eV (22%) too high. In rev-vdW-DF2, 29 differences between them of over 0.2 eV (0.87 on average) were 58% off, and 86% had the right sign. So rev-vdW-DF2 missed our pass mark (0.2 eV and 25%, with differences under 50% off and 85% right in sign). RPBE met it. Trends between faces are barely tested. No measured case had a halogen, a precursor or a large ligand, or was on Mo or a silicide.", "In all 26 whole reactions that were checked against tabulated enthalpies (of metal halides, carbonyls and RuO₄), all four methods put the way from the gaseous precursor to the film too far uphill, by a mean 1.6 to 1.9 eV a molecule (47% to 57% of the mean size). Their spread doesn't show this error, and how it's shared among the steps is unknown.", "A random 162 steps were searched again on PET-MAD alone, about three times as hard and from another seed. In rev-vdW-DF2 its top was over 0.1 eV lower (about 14% of a typical barrier) in 24, and that much higher in 11. Only 10 of the lower ones were converged saddles that lead to the products, and those were at most 0.5 eV lower.", "As a test of the program alone, VASP made r²SCAN+rVV10 single points on the same structures for 1099 steps of smaller fragments without spin. Its barriers differed from our DFT code's by a mean 0.004 eV (0.6% of their mean size), and by at most 0.03."], "outcome": "The top is a saddle that was converged on DFT's forces, with a negative curvature along its mode. DFT relaxations from its two sides gave the structures before and after it. Those could stop at 0.05 eV/Å, so either may be a shelf and no true minimum.", "top_above_the_reactants_eV": {"rev-vdW-DF2": 0.39, "r²SCAN+rVV10": 0.53, "optB88-vdW": 0.36, "RPBE": 0.47, "range": "0.17 eV, 39% of their mean size (0.17 eV without RPBE)"}, "top_above_the_free_molecule_eV": {"rev-vdW-DF2": -4.38, "r²SCAN+rVV10": -4.94, "optB88-vdW": -4.41, "RPBE": -2.95, "range": "1.99 eV, 48% of their mean size (0.56 eV without RPBE)", "signs": "agree"}, "reaction_energy_eV": {"rev-vdW-DF2": 0.11, "r²SCAN+rVV10": 0.29, "optB88-vdW": 0.07, "RPBE": -0.03, "range": "0.32 eV, 256% of their mean size (0.22 eV without RPBE)", "signs": "too near zero to tell"}, "rates": {"about": "By transition-state theory, at kT/h over the highest in free energy of the top and the two sides, with no tunnelling, diffusion or count of equivalent paths. Where two fragments meet, a constant is per site, and is to be multiplied by both coverages. The adsorbate's atoms vibrate harmonically on a rigid slab, with imaginary modes and those under 50 cm⁻¹ raised to that, which understates the entropy of what is loosely bound.", "°C": [200, 300, 400], "forward": {"rev-vdW-DF2_zero_point_change_to_the_top_eV": -0.01, "rev-vdW-DF2_prefactor_over_the_top_at_300_°C_per_s": "1.3e+12", "log10_rate_constant_per_s": {"rev-vdW-DF2": [8.1, 8.8, 9.3], "r²SCAN+rVV10": [6.6, 7.6, 8.3], "optB88-vdW": [8.4, 9.1, 9.5], "RPBE": [7.3, 8.1, 8.7], "range": [1.8, 1.5, 1.2], "range_without_RPBE": [1.8, 1.5, 1.2]}}, "backward": {"rev-vdW-DF2_zero_point_change_to_the_top_eV": -0.02, "rev-vdW-DF2_prefactor_over_the_top_at_300_°C_per_s": "2.0e+12", "log10_rate_constant_per_s": {"rev-vdW-DF2": [9.5, 10.0, 10.4], "r²SCAN+rVV10": [9.9, 10.4, 10.7], "optB88-vdW": [9.3, 9.9, 10.2], "RPBE": [7.1, 8.1, 8.7], "range": [2.8, 2.3, 2.0], "range_without_RPBE": [0.6, 0.5, 0.5]}}, "from_the_gas": {"about": "Of an ideal gas that is trapped at every collision, and then either leaves or takes this step, on 15 sites a nm².", "collisions_per_site_and_s_at_10_Pa": [6600.0, 6000.0, 5600.0], "log10_chance_per_collision": {"rev-vdW-DF2": [0.0, 0.0, 0.0], "r²SCAN+rVV10": [0.0, 0.0, 0.0], "optB88-vdW": [0.0, 0.0, 0.0], "RPBE": [0.0, 0.0, 0.0], "range": [0.0, 0.0, 0.0], "range_without_RPBE": [0.0, 0.0, 0.0]}}}, "in_rev-vdW-DF2": {"apart": {"Cu(Me-amd)*": "Cu to 5 Al and 1 Cu; N to 1 Al", "Cu*": "Cu to 5 Al and 1 Cu", "Me-amd*": "N to 1 Al (×2)"}, "along_the_path": {"before": {"eV_against_the_top_on_the_structures_mesh": -0.41, "parting_Cu1–N12_Å": 1.97, "bonded": "Cu to 5 Al and 1 Cu; N to 1 Al"}, "top": {"eV_against_the_top_on_the_structures_mesh": 0.0, "parting_Cu1–N12_Å": 2.51, "bonded": "Cu to 5 Al and 1 Cu; N to 1 Al and 1 Cu; N to 1 Al"}, "after": {"eV_against_the_top_on_the_structures_mesh": -0.04, "parting_Cu1–N12_Å": 3.02, "bonded": "Cu to 5 Al and 1 Cu; N to 1 Al and 1 Cu; N to 1 Al"}}, "at_the_top": {"bonds_to_the_slab_Å": {"Cu1–Al(s)": [2.39, 2.49, 2.52, 2.57, 2.61], "Cu1–Cu(s)": [2.58], "N6–Al(s)": [2.0], "N6–Cu(s)": [2.31], "N12–Al(s)": [2.08]}, "own_bonds_Å": {"C2–N6": 1.47, "N6–C7": 1.35, "C7–C8": 1.5, "C7–N12": 1.34, "N12–C13": 1.47}, "bader_charge_e": -1.95, "bader_charges_e": {"Cu1": -1.06, "C2": 0.3, "N6": -1.34, "C7": 0.97, "C8": 0.01, "N12": -1.31, "C13": 0.3}, "work_function_eV": {"clean": 4.6, "with_it": 3.58}, "d_band_centre_of_the_bonded_atoms_when_clean_eV": -3.3, "largest_move_of_a_slab_atom_Å": 0.54, "wavenumbers_cm-1": "63i 58 80 93 110 118 132 156 197 206 225 252 267 309 361 434 516 533 596 798 938 995 1017 1082 1090 1102 1123 1133 1336 1355 1358 1403 1410 1426 1432 1438 1446 1459 1468 2912 2913 2942 2982 2983 2991 3007 3015 3085", "structure_Å": "Cu1 0.00 0.00 0.34; C2 -2.53 -3.65 2.11; H3 -2.20 -4.67 2.40; H4 -3.32 -3.76 1.36; H5 -2.96 -3.14 2.99; N6 -1.43 -2.88 1.51; C7 -0.36 -2.59 2.30; C8 -0.39 -3.01 3.74; H9 -1.08 -2.36 4.32; H10 0.59 -2.96 4.21; H11 -0.77 -4.03 3.83; N12 0.69 -1.93 1.78; C13 1.70 -1.44 2.73; H14 2.34 -2.26 3.11; H15 2.35 -0.74 2.20; H16 1.24 -0.91 3.58; Al(s) 0.49 0.16 -2.00; Al(s) -1.60 1.68 -0.58; Al(s) 1.33 -2.19 -0.18; Cu(s) 2.49 0.12 -0.31; Al(s) 1.15 2.22 0.01; Al(s) -1.92 -1.67 0.00; Cu(s) -0.60 -3.96 -0.35"}}, "run_times": ["a search for a fragment's poses with the learned potential PET-MAD (88 atoms): 1,126 s on 16 vCPUs (Intel Xeon).", "a search for a step's saddles with the learned potential PET-MAD (88 atoms): 2,038 s on 16 vCPUs (Intel Xeon).", "rev-vdW-DF2 search for a saddle and its ends in our DFT code, with the learned potential PET-MAD choosing the steps, 2 runs (88 atoms): 391 to 3,487 s each on 16 vCPUs (AMD EPYC, Intel Xeon).", "rev-vdW-DF2 relaxation of a slab in our DFT code (72 atoms): 53 s on 16 vCPUs (Intel Xeon).", "rev-vdW-DF2 single point on a slab in our DFT code, with a search for lower electronic states, 3 runs (72 to 88 atoms): 18 to 708 s each on 16 vCPUs (AMD EPYC, Intel Xeon).", "r²SCAN+rVV10 single point on a slab in our DFT code, with a search for lower electronic states, 2 runs (72 to 88 atoms): 241 to 322 s each on 16 vCPUs (AMD EPYC, Intel Xeon).", "optB88-vdW single point on a slab in our DFT code, with a search for lower electronic states, 2 runs (72 to 88 atoms): 32 to 86 s each on 16 vCPUs (AMD EPYC, Intel Xeon).", "RPBE single point on a slab in our DFT code, with a search for lower electronic states, 2 runs (72 to 88 atoms): 27 to 79 s each on 16 vCPUs (AMD EPYC, Intel Xeon).", "searches for saddles and their ends with a learned potential, and not DFT (88 atoms): 59 s on one shared H100.", "rev-vdW-DF2 force constants of an adsorbate by finite differences in our DFT code, 3 runs (88 atoms): 455 to 1,400 s each on 16 vCPUs (AMD EPYC, Intel Xeon)."]}